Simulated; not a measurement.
{"fragment": "HCHO", "formula": "CH2O", "face": "δ-Ni₂Si(100)", "about": "Part of a network of reactions for the thermal atomic layer deposition of Ni2Si on itself. The slab was cut from the crystal at rev-vdW-DF2's lattice (a = 5.016, b = 3.715, c = 7.040 Å), and is 6.9 Å thick, with its lowest 44% of atoms held and Ni outermost. In rev-vdW-DF2 it had the lowest surface energy, by only 1 to 3%, of 57 endings of 9 low-index faces that aren't polar, each in its smallest cell, at chemical potentials midway between those of the film's equilibria with its two neighbouring solids. In rev-vdW-DF2's tests of this slab with Cl, CO and an adatom, a finer k-mesh than the energies' moved an energy of adsorption by up to 0.007 eV (0.5%), a wider cell (where the site was the same) by 0.009 eV (0.7%), and more held layers by 0.07 eV (5.0%), where the percentages are of those energies' mean size. The film is taken to be this form of the crystal, though it may grow in another, or be amorphous.", "method": "Plane-wave PAW DFT. rev-vdW-DF2 made the structures and vibrations, from starts that learned potentials proposed, and r²SCAN+rVV10, optB88-vdW and RPBE are single points on those structures. optB88-vdW is close kin to rev-vdW-DF2, so their agreement shows little, and RPBE has no dispersion, so it binds large fragments too weakly. A star marks what is adsorbed. Each fragment is alone in its cell on a clean face, where a film that grows is crowded and rough. Energies are electronic, with no zero-point energy unless they say so. The slab is Ni48Si24, with its lowest 32 atoms held, in a cell of 1.05 nm² by 22.5 Å, with a dipole correction. Its k-mesh is 2×2 shifted for structures and 3×3 for energies, which are extrapolated from a Gaussian smearing of 0.2 eV. Each energy had a search for lower electronic states. rev-vdW-DF2's also tested for a magnet, and the other methods have spin only where it found one. Free molecules and solids were relaxed in rev-vdW-DF2 too, in cells and meshes of their own, and each method has one cutoff for them and the slab. Atoms count as bonded within 1.22 times the sum of their covalent radii plus 0.1 Å, and hollows of different stacking aren't told apart. Wavenumbers are with the slab held still, so by the reduced mass the stretch of a bond to one of its atoms is too low, by up to about half where that atom is much the lighter.", "search": "The learned potential PET-MAD relaxed 40 starts, which were made by docking it at random sites. It then tried 16 changes to the lowest. Another learned potential relaxed 96 more starts. DFT relaxed 5 of the proposed structures.", "known_errors": ["Against 9 binding energies of H, O and small molecules on Ru, Rh and Ir, derived from measurements, the mean absolute error was 0.33 eV (29% of the mean size) in rev-vdW-DF2, 0.49 (43%) in r²SCAN+rVV10, 0.33 (29%) in optB88-vdW and 0.29 (25%) in RPBE. In rev-vdW-DF2, all of them were too strong. RPBE's error is mostly that of NH₃ and two alkanes, which it binds too weakly or not at all. In rev-vdW-DF2, 7 differences between them of over 0.2 eV (0.61 on average) were 25% off, and 100% had the right sign. So rev-vdW-DF2 missed our pass mark (0.2 eV and 25%, with differences under 50% off and 85% right in sign). Trends between faces are barely tested. No measured case had a halogen, a precursor or a large ligand, or was on Mo or a compound.", "A random 75 early fragments were searched again, about three times as hard and from another seed. In rev-vdW-DF2 that found a state over 0.1 eV lower (3% of a mean formation energy) in 6 of them, by at most 0.8 eV. The larger ones among them had had about 50 to 65 starts on PET-MAD, where later ones have 112."], "adsorption_energy_eV": {"reaction": "HCHO(g) → HCHO*", "rev-vdW-DF2": -1.08, "r²SCAN+rVV10": -1.3, "optB88-vdW": -1.09, "RPBE": -0.44, "range": "0.86 eV, 88% of their mean size (0.22 eV without RPBE)", "signs": "agree"}, "formation_energy_eV": {"reaction": "CH4(g) + H2O(g) → HCHO* + 2 H2(g)", "rev-vdW-DF2": 1.26, "r²SCAN+rVV10": 1.31, "optB88-vdW": 1.17, "RPBE": 1.93, "range": "0.76 eV, 54% of their mean size (0.14 eV without RPBE)", "signs": "agree"}, "desorption": {"about": "Whole, by detailed balance with an ideal gas, assuming that every collision sticks with no barrier, on 15 sites a nm². It may react sooner. The adsorbate's atoms vibrate harmonically on a rigid slab, with imaginary modes and those under 50 cm⁻¹ raised to that, which understates the entropy of what is loosely bound.", "°C": [200, 300, 400], "rev-vdW-DF2_zero_point_change_on_adsorbing_eV": 0.07, "free_energy_of_adsorption_at_10_Pa_eV": {"rev-vdW-DF2": [0.19, 0.44, 0.69], "r²SCAN+rVV10": [-0.04, 0.21, 0.46], "optB88-vdW": [0.18, 0.43, 0.68], "RPBE": [0.82, 1.07, 1.32]}, "log10_rate_constant_per_s": {"rev-vdW-DF2": [6.2, 8.0, 9.2], "r²SCAN+rVV10": [3.8, 6.0, 7.6], "optB88-vdW": [6.0, 7.9, 9.2], "RPBE": [12.9, 13.6, 14.0], "range": [9.1, 7.6, 6.4], "range_without_RPBE": [2.4, 2.0, 1.6]}}, "in_rev-vdW-DF2": {"bonded": "C to 1 Ni; O to 1 Si", "bonds_to_the_slab_Å": {"C1–Ni(s)": [1.95], "O4–Si(s)": [1.69]}, "own_bonds_Å": {"C1–H2": 1.1, "C1–H3": 1.1, "C1–O4": 1.43}, "bader_charge_e": -0.93, "bader_charges_e": {"C1": 0.28, "H2": 0.03, "H3": 0.03, "O4": -1.28}, "work_function_eV": {"clean": 4.95, "with_it": 4.98}, "d_band_centre_of_the_bonded_atoms_when_clean_eV": -1.33, "largest_move_of_a_slab_atom_Å": 0.19, "wavenumbers_cm-1": "100 149 170 462 544 567 848 1092 1119 1398 2923 2999", "poses_and_their_eV_above_it_on_the_structures_mesh": [["C to 1 Ni; O to 1 Si", 0.0], ["C to 1 Ni; O to 1 Si", 0.1], ["C to 1 Ni; O to 1 Ni", 0.11], ["C to 1 Ni; H to 1 Ni; O to 1 Ni", 0.16], ["C to 1 Ni; H to 1 Ni; O to 1 Ni", 0.18]], "structure_Å": "C1 0.00 0.00 1.63; H2 -0.50 0.80 2.19; H3 0.83 -0.45 2.19; O4 -0.95 -1.00 1.23; Ni(s) 0.75 0.80 0.02; Si(s) -0.86 -0.91 -0.46"}, "run_times": ["a search for a fragment's poses with the learned potential PET-MAD (76 atoms): 154 s on 16 vCPUs (AMD EPYC).", "relaxations with a learned potential, and not DFT (76 atoms): 14 s on one shared H100.", "rev-vdW-DF2 relaxation of a slab, 6 runs (72 to 76 atoms): 23 to 100 s each on 16 vCPUs (AMD EPYC).", "rev-vdW-DF2 single point on a slab, with a search for lower electronic states, 3 runs (72 to 76 atoms): 21 to 206 s each on 16 vCPUs (AMD EPYC).", "r²SCAN+rVV10 single point on a slab, with a search for lower electronic states, 2 runs (72 to 76 atoms): 89 to 147 s each on 16 vCPUs (AMD EPYC).", "optB88-vdW single point on a slab, with a search for lower electronic states, 2 runs (72 to 76 atoms): 32 to 42 s each on 16 vCPUs (AMD EPYC).", "RPBE single point on a slab, with a search for lower electronic states, 2 runs (72 to 76 atoms): 26 to 89 s each on 16 vCPUs (AMD EPYC, Intel Xeon).", "rev-vdW-DF2 force constants of an adsorbate by finite differences in the DFT code (76 atoms): 534 s on 16 vCPUs (Intel Xeon)."]}